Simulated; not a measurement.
{"formula": "LaIr4Sn6", "space_group": "I-42m", "property": "Mössbauer parameters", "of": {"nucleus": "119Sn"}, "method": {"name": "r²SCAN", "program": "dft", "known_error": "In our tests its isomer shifts missed 27 measured ones by 0.12 mm/s on average, and its splittings were typically a quarter off, and too large for tin(II)."}, "notes": ["The parameters are for atoms at rest. Velocities are for the γ ray of 23.87 keV. The splitting has the sign of eQVzz, for the excited level's tabulated quadrupole moment Q of −132 mb (Stone, IAEA, INDC(NDS)-0833, 2021). A site's number counts its element's sites in the structure's order.", "The isomer shift is against CaSnO₃ or SnO₂, from the density at the nucleus by a straight line that is fitted to the measured shifts of 27 sites. How well it ranks similar crystals hasn't been tested.", "Spin–orbit coupling is left out, which can move the gradients at and beside Ir and Sn. In our tests it moved some heavy elements' by next to nothing, and Bi's in Bi₂Se₃ by over half."], "structure": {"cell": {"a": 7.061, "c": 9.658}, "sites": [["La", "2a", 0, 0, 0], ["Ir", "8i", 0.185, 0.185, 0.4193], ["Sn", "4c", 0, 0.5, 0], ["Sn", "8i", 0.1665, 0.1665, 0.698]], "relaxed_in": "r²SCAN", "starting_structure": "a calculated one from the Alexandria database"}, "values": {"sites": {"Sn1": {"isomer_shift_mm_per_s": 1.67, "quadrupole_splitting_mm_per_s": -2.59, "Vzz_1e21_V_per_m2": 31.2, "asymmetry": 0.1, "Vzz_axis": "along c"}, "Sn2": {"isomer_shift_mm_per_s": 1.76, "quadrupole_splitting_mm_per_s": 1.74, "Vzz_1e21_V_per_m2": -20.9, "asymmetry": 0.08, "Vzz_axis": "towards a neighbouring Ir"}}, "mean_isomer_shift_mm_per_s": 1.73}, "ground_state": {"method": "r²SCAN", "program": "dft", "energy_above_hull_meV_per_atom": 0, "magnetic_order": "none"}, "notes_on_the_results": {"notes": ["By Löwdin's projections, Sn1's valence shell holds 1.38 s and 2.64 p electrons, of which the p orbital along the axis of Vzz holds 0.66 electrons, and the two across it 0.99 each on average; Sn2's valence shell holds 1.42 s and 2.66 p electrons, of which the p orbital along the axis of Vzz holds 1.01 electrons, and the two across it 0.82 each on average. These counts move charge from anions to cations, so they compare only between sites with like neighbours, and to about 0.03 electron. In our tests such counts followed large changes of a gradient, but not always those of about 10%. In a few test crystals an s electron was worth about +3.6 mm/s of shift, and a p electron −0.4."]}, "run_times": {"this_property": ["r²SCAN single point with electric field gradients (11 atoms, 9×9×9 k-mesh): 17 s on 16 vCPUs (Intel Xeon).", "r²SCAN single point with electric field gradients (11 atoms, 7×7×7 k-mesh): 29 s on 4 vCPUs (Intel Xeon).", "r²SCAN single point (11 atoms, 7×7×7 k-mesh): 43 s on 4 vCPUs (Intel Xeon).", "Together these used 9.3 vCPU-minutes."]}}